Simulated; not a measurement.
{"formula": "Ti6FeTe2", "space_group": "P-62m", "property": "Bader charges", "method": {"name": "r²SCAN, with Bader's analysis of the density", "program": "our DFT code", "known_error": "In our tests on over 100 crystals, our DFT code's and VASP's mean charges of an element differed by 0.01 e in the median, and by about 0.3 e at most, in perchlorates, where our DFT code's match a calculation with all the electrons."}, "notes": ["A Bader charge is not an oxidation state: in a salt it's usually smaller, and in an alloy it also counts how the atoms share the space.", "Our own script averages the atoms' charges, and gives any maximum of the density on a bond between two like atoms of a non-metal or metalloid to those atoms.", "Electrons between the atoms, as in an electride, count as an atom's unless the density has a maximum there.", "The values leave out spin–orbit coupling.", "The remaining notes are on the crystal's structure and ground state.", "r²SCAN can give a metal moments that are too large, or that the real one lacks, and can choose the wrong order."], "structure": {"cell": {"a": 7.269, "c": 3.421}, "sites": [["Ti", "3f", 0.3958, 0, 0], ["Ti", "3g", 0.7594, 0, 0.5], ["Fe", "1a", 0, 0, 0], ["Te", "2d", "1/3", "2/3", 0.5]], "relaxed_in": "r²SCAN", "starting_structure": "a calculated one from the Alexandria database"}, "values": {"mean_charges_e": {"Ti": 0.95, "Fe": -2.24, "Te": -1.73}, "mean_basin_volumes_Å3": {"Ti": 12.9, "Fe": 22.1, "Te": 28.7}}, "ground_state": {"method": "r²SCAN", "program": "our DFT code", "energy_above_hull_meV_per_atom": 51, "magnetic_order": "ferrimagnetic"}, "run_times": {"this_property": ["Our DFT code, r²SCAN single point with Bader charges (9 atoms, 720 k-points, spin-polarised): 2.3 min on 4 vCPUs (AMD EPYC)."]}}